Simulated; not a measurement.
{"formula": "MgAgIn14", "space_group": "P4/mmm", "property": "optical response and colour of a metal", "method": {"name": "r²SCAN", "program": "dft", "known_error": "In our tests on 21 metals, its reflectance near 633 nm missed the measured one by 4 percentage points in the median, but by 19 to 28 in copper, TiN and AuAl₂, and in an earlier test by 38 in VN."}, "notes": ["The spectrum is that of independent particles, without local fields or spin–orbit coupling. The free electrons' damping isn't calculated, but taken as 0.1 eV. The transitions between bands are smeared by 0.1 eV, and their lifetimes, which would smooth peaks and dips, are left out.", "A reflectance is a flat surface's at normal incidence, and the colour is that of its mirror reflection in daylight. They and ε are means over polarisations. The film is free-standing and has that mean ε, and the sunlight is AM1.5G. The sphere is far smaller than the wavelength, and a value for a range is a mean over photon energy.", "The lowest plasmon is taken as the first energy at which ε₁ rises through zero with an ε₂ under 2, or under 5 if that zero is sharp. The strongest peak of energy loss can lie far higher. Over 8 eV ε₁ often grazes zero, so the plasmon can be many eV wide, and another zero could have counted. Its energy hasn't been tested against measurement."], "structure": {"cell": {"a": 6.581, "c": 9.258}, "sites": [["Mg", "1a", 0, 0, 0], ["Ag", "1c", 0.5, 0.5, 0], ["In", "1b", 0, 0, 0.5], ["In", "1d", 0.5, 0.5, 0.5], ["In", "2e", 0, 0.5, 0.5], ["In", "2f", 0, 0.5, 0], ["In", "8r", 0.2528, 0.2528, 0.2393]], "relaxed_in": "r²SCAN", "starting_structure": "a calculated one from the Alexandria database"}, "values": {"unscreened_plasma_energy_of_free_electrons_eV": 7.58, "least_unscreened_plasma_energy_over_polarisations_eV": 7.05, "polarisation_of_plasmon_and_onset": "across c", "lowest_plasmon_eV": 11.13, "interband_onset_eV": null, "reflectance_percent": {"450 nm": 90, "550 nm": 90, "633 nm": 90, "650 nm": 90}, "permittivity_at_633_nm": {"ε1": -42, "ε2": 15}, "interband_ε2": {"0.5 eV": 228, "0.75 eV": 112, "1 eV": 70, "1.25 eV": 57, "1.5 eV": 34, "2 eV": 14, "3 eV": 4.2, "5 eV": 1.0}, "plasmonic_quality_−ε1/ε2_at_633_nm": 2.7, "colour_CIELAB": {"L*": 96, "a*": 0, "b*": 0, "C*": 0}, "sunlight_absorbed_by_an_opaque_piece_percent": 10, "daylight_through_a_10_nm_film_percent": 14, "width_of_hyperbolic_range_eV": 0.0, "absorption_of_a_small_sphere_in_water_um2_per_um3": {"400 to 700 nm": 3.6, "700 to 1350 nm": 0.94}, "mean_interband_ε2_from_800_to_2500_nm": 88}, "ground_state": {"method": "r²SCAN", "program": "dft", "energy_above_hull_meV_per_atom": 40, "magnetic_order": "none"}, "notes_on_the_results": {"notes": ["The free electrons' plasma energy is 7.58 eV (7.8 across c and 7.0 along c). The plasmon is given for light polarised across c, where the crystal conducts best. With the transitions between bands, the lowest plasmon lies at 11.13 eV, where that polarisation's ε₁ rises through zero and ε₂, with the free electrons' part, is 0.15.", "For light polarised across c, the ε₂ of the transitions between bands is already over 1 at 0.3 eV, the lowest energy that is looked at, so no onset is given. A clear window, in which it stays under 1 just above the plasmon, is looked for only where the plasmon lies under 5 eV.", "The absorption of a small sphere of it in water has no strong, clear peak between 0.5 and 5 eV, but rises to 98 μm² per μm³ by 5 eV. The sphere's plasmon needs ε₁ near −3.5 and a small ε₂."]}, "run_times": {"this_property": ["r²SCAN single point with independent-particle optics (16 atoms, 150 k-points, 75-point k-mesh for the optics, 220 bands, k·p interpolation between the k-points): 3.0 min on 4 vCPUs (AMD EPYC)."]}}